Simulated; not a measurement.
{"formula": "GaN", "crystal": "GaN", "space_group": "P6_3mc", "property": "how much a point defect lowers the lattice thermal conductivity", "of": {"defect": "B between the atoms", "charge": 3, "unpaired_electrons": 0, "masses_amu": {"B": 10.8}, "1e20_per_cm3_as_percent_of_the_atoms": 0.11}, "series": ["Defects between the atoms in GaN, at a charge of +3, as scatterers of heat", "B between the atoms in GaN, at each charge, as a scatterer of heat", "B between the atoms in different crystals, at a charge of +3, as a scatterer of heat"], "method": {"programs": "VASP 6.6.1 for the forces, phono3py 4.13 for three-phonon scattering and the Boltzmann equation, FourPhonon 1.3 for four-phonon scattering, and our own scripts for the sum over the three lowest branches, isotope scattering (by Tamura's formula), relaxations, force constants and T-matrix", "steps": ["The defect's spin and starting structure were taken from a separate search of ours in VASP, among several structures.", "It was relaxed in r²SCAN in supercells of 72 and 192 sites, and from r²SCAN's structure in HSE06 and in PBEsol in 72, each at that method's own lattice constants, in a uniform background charge. Since one k-point can distort a defect in the small supercell, r²SCAN relaxed it there with 3 symmetric ones, and the force that one alone then leaves was taken out of the other two methods' relaxations. Its distances and stretching constants are given for the large supercell in r²SCAN, and for the small one in the other two.", "In each of those, force constants were calculated for the guest and its first neighbours, and for any far-moved or spin-bearing atoms and their neighbours, by moves of ±0.02 Å, with symmetry used for equivalent atoms. In r²SCAN's small supercell that was done for the nearest 16 atoms, out to about the second neighbours, and every method takes the outer ones' part from there. HSE06 and PBEsol take the change from the small supercell to the large one from r²SCAN. Further out, to about 9 Å, the change in the force constants comes from the defect's strain and the pure crystal's third-order constants.", "Each phonon's rate of scattering is the T-matrix's, which holds to all orders for one defect in an endless crystal (after Mingo and others, 2010). It's averaged over the defect's orientations, multiplied by the concentration, and added to the phonon's other rates. A rate that is given for a frequency is a weighted mean over the phonons within about 12% of it, each scaled to it as the fourth power (or within about 20% and as the square, for the pure crystal's). So near a sharp resonance it can be far from the rate at that very frequency. Mass and bonds interfere, so their separate parts don't add up to the whole. A resonance here is a frequency at which one scattering channel's phase shift rises through an odd multiple of π/2, where that channel scatters as strongly as it can. It may be sharp or very broad, and is counted only if the shift goes on by at least 0.1π before it falls back. The shifts are found with the crystal's spectrum smoothed over about 0.2% of its highest frequency, so a resonance that needs a sharper feature of that spectrum, such as a flat band's edge, isn't counted. In 200 tests on coarser grids of frequencies and wavevectors, 96% gave the same result within 3%. In the others the lowest resonance moved by up to 60%, or was found on only one grid.", "The pure crystal was relaxed in each method, at 0 K and with no thermal expansion. HSE06's was relaxed in r²SCAN with the hybrid's change in the forces and stress added, as found in a supercell of 72 atoms.", "Its harmonic force constants come from moving each atom by ±0.02 Å, in r²SCAN in a supercell of 192 atoms. HSE06's and PBEsol's are those, plus the method's own difference from r²SCAN in 72 atoms. Each supercell has one k-point, away from Γ, and a cutoff of 420 eV. The dipoles' long-range part has VASP's Born charges in PBEsol, and the electronic permittivity in r²SCAN from our DFT code. It's multiplied by 1.05 in HSE06 and 0.91 in PBEsol, as fitted to their distant force constants.", "Its third- and fourth-order constants were fitted to the forces in small, randomly shaken supercells, in r²SCAN and in PBEsol. HSE06 has no fit of its own. It takes r²SCAN's, with the third order multiplied by 0.99, the ratio of the two methods' cubic forces in one shaken supercell.", "The conductivity is the lattice's alone, with three-phonon, four-phonon and natural isotope scattering, and is a mean over directions unless one is named. Relaxation times were summed over a mesh of 10,935 wavevectors, except in the three lowest branches, which our own script summed over 6,000 distinct ones that crowd towards Γ. There the three- and four-phonon rates are interpolated, with the three-phonon ones near Γ calculated on meshes two and four times as fine. For longer waves than were calculated, both are taken to fall as the square of the frequency. What the full solution of the Boltzmann equation adds to the relaxation times' result was taken from a mesh of 2,025 wavevectors, and the tunnelling between branches was added."], "known_error": "This method missed our pass mark against measurements at 300 K. For 11 impurities that give few free carriers, r²SCAN's added thermal resistivity is typically off by a factor of 1.6, either way, where the mark was 1.5. The worst three are off by 2.5 to 3, and the conductivity itself typically by 22%. Of 21 pairs of their samples that differ clearly, 15 are in the right order. A twelfth impurity gave no result. No interstitial is in that check. It's much worse for dopants that give free carriers. For five in Si, 3C-SiC and GaN, the measured added resistivity is typically four times r²SCAN's, and can be far more, probably because the carriers' own scattering is left out. So these values aren't those of a crystal with that many free carriers. The change in the force constants is cut off beyond the nearest atoms, in every method alike. Against r²SCAN's own forces for a frozen sound wave, on ten dopants, that put the bonds' part of the scattering off by about 10% in the middle of the acoustic band, and by a typical factor of 1.5 (2.7 at worst) at the lowest frequencies tested, either way. Against published calculations of 12 defects, r²SCAN's added resistivity is within 40% for nine. For three shallow dopants it's about two to four times smaller than theirs, which we haven't explained."}, "results": {"r²SCAN": {"mean_conductivity_at_300_K_without_free_carriers_W_per_m_K": {"pure": 236, "1e17 per cm³": 234, "1e18 per cm³": 220, "1e19 per cm³": 159, "1e20 per cm³": 66.9, "1e21 per cm³": 22.5}, "defects_per_cm3_that_lower_it_by": {"a tenth": 1.6e+18, "half": 2.6e+19}, "with_1e20_defects_per_cm3": {"fall_at_300_K_percent": 72, "added_thermal_resistivity_at_300_K_m_K_per_kW": 11, "conductivity_at_300_K_with_part_of_the_scattering_W_per_m_K": {"the change of the bonds alone, as if the guest had no mass": 66.9}, "other_conductivities_W_per_m_K": {"across c, at 300 K": {"pure": 234, "with_defects": 63.5}, "along c, at 300 K": {"pure": 241, "with_defects": 73.6}, "at 200 K": {"pure": 388, "with_defects": 90.4}, "at 400 K": {"pure": 169, "with_defects": 55.0}, "at 600 K": {"pure": 106, "with_defects": 42.2}, "with boundaries that limit free paths to 20 nm, at 300 K": {"pure": 21.3, "with_defects": 13.5}, "with boundaries that limit free paths to 100 nm, at 300 K": {"pure": 61.5, "with_defects": 24.5}, "with boundaries that limit free paths to 1000 nm, at 300 K": {"pure": 147, "with_defects": 37.4}}, "below_which_half_of_the_heat_is_carried_by_relaxation_times_at_300_K": {"frequency_THz": {"pure": 3.5}, "free_path_nm": {"pure": 350}}, "mean_scattering_rates_of_phonons_at_300_K_per_ns": {"1 THz": {"in_the_pure_crystal": 1.3}, "1.5 THz": {"in_the_pure_crystal": 2.2}, "2 THz": {"in_the_pure_crystal": 3.9}, "3 THz": {"in_the_pure_crystal": 12}, "4 THz": {"in_the_pure_crystal": 30}, "6 THz": {"in_the_pure_crystal": 27}}}, "lowest_resonance": {"frequency_THz": 2.3}, "the_guest's_neighbours": [{"to": "3 N", "distance_Å": 1.5, "stretching_constant_eV_per_Å2": 13.4}, {"to": "3 Ga", "distance_Å": 2.26, "stretching_constant_eV_per_Å2": 7.2}], "principal_stiffnesses_against_moving_that_atom_alone_eV_per_Å2": {"B": [16.0, 32.3, 32.3]}}, "HSE06": {"mean_conductivity_at_300_K_without_free_carriers_W_per_m_K": {"pure": 234, "1e17 per cm³": 232, "1e18 per cm³": 218, "1e19 per cm³": 157, "1e20 per cm³": 66.9, "1e21 per cm³": 22.8}, "defects_per_cm3_that_lower_it_by": {"a tenth": 1.5e+18, "half": 2.6e+19}, "with_1e20_defects_per_cm3": {"fall_at_300_K_percent": 71, "added_thermal_resistivity_at_300_K_m_K_per_kW": 11, "conductivity_at_300_K_with_part_of_the_scattering_W_per_m_K": {"the change of the bonds alone, as if the guest had no mass": 67.0}, "other_conductivities_W_per_m_K": {"across c, at 300 K": {"pure": 235, "with_defects": 64.3}, "along c, at 300 K": {"pure": 234, "with_defects": 72.2}, "at 200 K": {"pure": 390, "with_defects": 90.8}, "at 400 K": {"pure": 167, "with_defects": 55.0}, "at 600 K": {"pure": 104, "with_defects": 42.0}, "with boundaries that limit free paths to 20 nm, at 300 K": {"pure": 21.5, "with_defects": 13.6}, "with boundaries that limit free paths to 100 nm, at 300 K": {"pure": 60.9, "with_defects": 24.4}, "with boundaries that limit free paths to 1000 nm, at 300 K": {"pure": 144, "with_defects": 36.7}}, "below_which_half_of_the_heat_is_carried_by_relaxation_times_at_300_K": {"frequency_THz": {"pure": 3.4}, "free_path_nm": {"pure": 370}}, "mean_scattering_rates_of_phonons_at_300_K_per_ns": {"1 THz": {"in_the_pure_crystal": 1.2}, "1.5 THz": {"in_the_pure_crystal": 2.1}, "2 THz": {"in_the_pure_crystal": 3.9}, "3 THz": {"in_the_pure_crystal": 12}, "4 THz": {"in_the_pure_crystal": 30}, "6 THz": {"in_the_pure_crystal": 29}}}, "lowest_resonance": {"frequency_THz": 2.2}, "the_guest's_neighbours": [{"to": "3 N", "distance_Å": 1.5, "stretching_constant_eV_per_Å2": 13.1}, {"to": "3 Ga", "distance_Å": 2.25, "stretching_constant_eV_per_Å2": 7.6}], "principal_stiffnesses_against_moving_that_atom_alone_eV_per_Å2": {"B": [16.9, 34.3, 34.3]}}, "PBEsol": {"mean_conductivity_at_300_K_without_free_carriers_W_per_m_K": {"pure": 221, "1e17 per cm³": 217, "1e18 per cm³": 198, "1e19 per cm³": 133, "1e20 per cm³": 47.4, "1e21 per cm³": 12.6}, "defects_per_cm3_that_lower_it_by": {"a tenth": 9.6e+17, "half": 1.7e+19}, "with_1e20_defects_per_cm3": {"fall_at_300_K_percent": 79, "added_thermal_resistivity_at_300_K_m_K_per_kW": 17, "conductivity_at_300_K_with_part_of_the_scattering_W_per_m_K": {"the change of the bonds alone, as if the guest had no mass": 47.3}, "other_conductivities_W_per_m_K": {"across c, at 300 K": {"pure": 220, "with_defects": 44.6}, "along c, at 300 K": {"pure": 223, "with_defects": 52.8}, "at 200 K": {"pure": 367, "with_defects": 57.7}, "at 400 K": {"pure": 157, "with_defects": 41.1}, "at 600 K": {"pure": 97.0, "with_defects": 33.1}, "with boundaries that limit free paths to 20 nm, at 300 K": {"pure": 20.6, "with_defects": 13.2}, "with boundaries that limit free paths to 100 nm, at 300 K": {"pure": 58.6, "with_defects": 23.7}, "with boundaries that limit free paths to 1000 nm, at 300 K": {"pure": 138, "with_defects": 32.3}}, "below_which_half_of_the_heat_is_carried_by_relaxation_times_at_300_K": {"frequency_THz": {"pure": 3.4}, "free_path_nm": {"pure": 350}}, "mean_scattering_rates_of_phonons_at_300_K_per_ns": {"1 THz": {"in_the_pure_crystal": 1.3}, "1.5 THz": {"in_the_pure_crystal": 2.4}, "3 THz": {"in_the_pure_crystal": 13}, "4 THz": {"in_the_pure_crystal": 33}, "6 THz": {"in_the_pure_crystal": 29}}}, "lowest_resonance": {"frequency_THz": 1.3}, "the_guest's_neighbours": [{"to": "3 N", "distance_Å": 1.51, "stretching_constant_eV_per_Å2": 12.4}, {"to": "3 Ga", "distance_Å": 2.26, "stretching_constant_eV_per_Å2": 7.1}], "principal_stiffnesses_against_moving_that_atom_alone_eV_per_Å2": {"B": [14.4, 31.9, 31.9]}}}, "structure": {"host": {"cell_in_Å": {"r²SCAN": {"a": 3.189, "c": 5.193}, "HSE06": {"a": 3.184, "c": 5.18}, "PBEsol": {"a": 3.181, "c": 5.182}}, "sites_in_r²SCAN": [["Ga", "2b", 0.3333, 0.6667, 0.0], ["N", "2b", 0.3333, 0.6667, 0.3768]], "starting_structure": "a calculated one from the Materials Project"}, "the_guest's_place_in_r²SCAN_as_fractions_of_the_cell": [0.0, 0.0, 0.35], "nearby_atoms_in_r²SCAN_in_Å_from_the_guest_with_x_along_a_and_y_in_the_plane_of_a_and_b": [["B", 0.0, 0.0, 0.0], ["N", -1.29, -0.75, 0.08], ["N", 1.29, -0.75, 0.08], ["N", 0.0, 1.49, 0.08], ["Ga", 1.79, 1.03, 0.92], ["Ga", 0.0, -2.07, 0.92], ["Ga", -1.79, 1.03, 0.92], ["Ga", -1.59, -0.92, -1.95], ["Ga", 1.59, -0.92, -1.95], ["Ga", 0.0, 1.84, -1.95], ["N", 0.0, -1.86, -2.5], ["N", -1.61, 0.93, -2.5], ["N", 1.61, 0.93, -2.5], ["N", 0.0, -1.86, 2.79], ["N", -1.61, 0.93, 2.79], ["N", 1.61, 0.93, 2.79]]}, "notes": {"on all the methods": ["These values are for this defect alone, spread at random, with no clusters or precipitates. The higher concentrations may be far more than the crystal can dissolve.", "A charged defect comes with free carriers or with other defects that balance its charge, and their own scattering is left out, as is any heat that carriers conduct. For a shallow dopant, the free carriers can scatter more than the dopant does.", "The charge's pull on the ions is included only within the supercell. In 16 tests in r²SCAN, carrying it on to 11 Å by Coulomb's law typically raised the added resistivity by about 10% (from −4 to +21%), so it's probably a little low here, unless other charges screen that pull. The rates at the lowest frequencies typically rose by half, and at most nearly threefold, while some others fell. In 56 more tests it moved the lowest resonance by over 10% in about a tenth, and at most by a factor of two.", "Spin–orbit coupling is left out.", "In r²SCAN, the added resistivity at 1e20 per cm³ changes by 1.9% without the finest mesh of wavevectors, by relaxation times, and by 1.7% if the second neighbours' own force constants come from the strain alone.", "In the small supercell, one k-point leaves a force of up to 0.21 eV/Å in r²SCAN on the structure that was relaxed with several. So the defect feels its periodic images strongly there, and the other methods' differences from r²SCAN are less sure.", "The pure crystal's own force constants and scattering rates were calculated once beforehand, in 599 core-hours, which the runs below leave out.", "VASP prints its BRMIX warning once in a charged cell's first, rough run, since that starts from neutral atoms' density. That one is harmless."], "on r²SCAN": ["Left free, it lost some of the symmetry of r²SCAN's structure in the small supercell, but gained under 1 meV by that. The single k-point lacks that symmetry too and is the likely cause, so it was relaxed again with the symmetry held, and that is the structure used."], "on PBEsol": ["An atom beside the defect is held so loosely that it would move by 0.17 Å (root mean square) along its softest direction at 300 K, against 0.06 Å in the pure crystal. Harmonic force constants describe that poorly, so these values are rough.", "Force constants that should be equal differ from their mean by up to 0.56 eV/Å², or 3.1% of a host atom's stiffness, so they are rough."]}, "run_times": ["r²SCAN relaxation in VASP, 5 runs (73 to 193 atoms): 865 to 3,834 s each on 32 vCPUs (AMD EPYC).", "r²SCAN relaxation in VASP (73 atoms): 167 s on 16 vCPUs (Intel Xeon).", "r²SCAN force constants in VASP, 2 runs (73 atoms): 1,022 to 1,883 s each on 16 vCPUs (Intel Xeon).", "the change in the force constants, and the supercell's stability, 4 runs: 1 to 2 s each on 4 vCPUs (AMD EPYC, Intel Xeon).", "r²SCAN force constants in VASP, 5 runs (193 atoms): 2,241 to 4,578 s each on 32 vCPUs (AMD EPYC, Intel Xeon).", "the T-matrix, and the Boltzmann equation in phono3py, 3 runs: 211 to 284 s each on 16 vCPUs (AMD EPYC).", "the scattering's phase shifts, for any resonances, 3 runs: 69 to 82 s each on 16 vCPUs (AMD EPYC).", "HSE06 relaxation in VASP (73 atoms): 871 s on 32 vCPUs (AMD EPYC).", "HSE06 force constants in VASP, 4 runs (73 atoms): 1,101 to 1,757 s each on 32 vCPUs (AMD EPYC, Intel Xeon).", "PBEsol relaxation in VASP (73 atoms): 380 s on 16 vCPUs (AMD EPYC).", "PBEsol force constants in VASP (73 atoms): 1,120 s on 16 vCPUs (Intel Xeon)."]}